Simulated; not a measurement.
{"formula": "SrZrO3", "space_group": "Pnma", "property": "the band gap in LAK, TASK, mTASK or HLE17, semilocal stand-ins for a hybrid", "method": {"name": "a meta-GGA made for gaps, starting from the crystal as relaxed in r²SCAN", "program": "VASP 6.6.1", "settings": {"functional": "TASK"}, "run_in": "TASK", "in_general": "Each meta-GGA is self-consistent on the ground state's structure and magnetic order, without spin–orbit coupling. Against measured gaps, our mean signed errors for s–p semiconductors and for insulators over 4.5 eV were: TASK +0.1 and −0.5 eV, mTASK +0.4 and +0.5, LAK −0.2 and −2.4, HLE17 −0.3 and −1.7, and r²SCAN −0.6 and −2.5. All were low for oxides with empty d shells, and TASK averaged −0.7 in oxides and fluorides. VASP gives the levels, and our own scripts find the band edges. Any check in GPAW calls Libxc through a wrapper of our own for LAK and HLE17, and makes some of its PAW files afresh."}, "values": {"band_gap_in_TASK_in_eV": 4.96, "excess_of_the_least_direct_gap_over_the_band_gap_in_TASK_in_eV": 0.03}, "structure": {"cell": {"a": 5.839, "b": 8.209, "c": 5.794}, "sites": [["Sr", "4c", 0.0303, 0.25, 0.4933], ["Zr", "4a", 0, 0, 0], ["O", "4c", 0.4814, 0.25, 0.5744], ["O", "8d", 0.2147, 0.5393, 0.7145]], "relaxed_in": "r²SCAN", "starting_structure": "a measured one from the Crystallography Open Database"}, "notes_on_the_results": {"notes": ["Band gap in TASK, by VASP, on the structure that r²SCAN gave: 4.96 eV, indirect, from a point near k = (0, 0.08, 0.13) to Γ. At their nearest, the two edges' k-points lie 0.15 Å⁻¹ apart. The least direct gap is 4.99 eV, at Γ. Here k is in the reciprocal axes of the conventional cell.", "Band gap in r²SCAN itself, by our DFT code in the ground state: 4.29 eV, indirect, from a point near k = (0, 0.08, 0.12) to Γ."]}, "run_times": {"this_calculation": ["VASP, TASK ground state and band-edge search (20 atoms, 36 k-points): 6.9 min on 16 vCPUs (Intel Xeon)."]}}